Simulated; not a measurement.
{"formula": "ZnSe2O5", "space_group": "Pbcn", "property": "point defect", "of": {"defect": "Cl on O's site", "site": ["O", "4c", 0, 0.4309, 0.25]}, "method": {"name": "r²SCAN supercell at one k-point, searched from several starting structures in PBEsol, corrected for its size, and set against HSE06's band edges", "program": "VASP 6.6.1, with our DFT code for the band edges and the permittivity, and pydefect 0.10.1 for the correction"}, "notes": ["The remaining notes are on the crystal's structure and ground state.", "The gap in r²SCAN is typically 20 to 30% too narrow, by our tests."], "caution": "Some of these results are doubtful; see the notes after them.", "values": {"host_band_gap_eV": 4.41, "stable_charges": [1, -1], "further_charges_may_be_stable": true, "transition_levels": [{"charges": "+1/-1", "above_valence_band_eV": 2.48, "below_conduction_band_eV": 1.92}], "formation_energy_with_fermi_level_at_valence_band_top_eV": {"+1": 0.21, "0": 2.77, "-1": 5.18}, "formation_energy_with_fermi_level_in_mid_gap_eV": 2.42, "growth_for_these_energies": {"chemical_potentials_from_elements_at_0_K_eV": {"Cl": -1.2, "O": -1.08}, "in_equilibrium_with": ["Cl₂ gas at 1000 K and 1 bar", "elemental Se", "solid ZnSeO₃ from the Materials Project"]}, "capture_of_a_carrier": {"charge_before": -1, "captures": "hole", "zero_phonon_line_eV": 2.42, "relaxation_energy_eV": 0.96, "mean_phonon_energy_meV": 54, "huang_rhys_factor": 17.7, "classical_barrier_to_nonradiative_capture_eV": 0.55, "emission_peak_if_radiative_eV": 1.46, "emission_width_at_300_K_eV": 0.61}}, "structure": {"cell": {"a": 6.801, "b": 10.436, "c": 6.055}, "sites": [["Zn", "4c", 0, 0.0597, 0.25], ["Se", "8d", 0.1319, 0.3453, 0.0296], ["O", "4c", 0, 0.4309, 0.25], ["O", "8d", 0.1579, 0.0668, 0.5448], ["O", "8d", 0.1951, 0.2097, 0.1569]], "relaxed_in": "r²SCAN", "starting_structure": "a calculated one from the Materials Project"}, "ground_state": {"method": "r²SCAN", "program": "our DFT code", "energy_above_hull_meV_per_atom": 0, "magnetic_order": "none"}, "notes_on_the_results": {"notes": ["Charges from +1 to −3 were calculated, in a supercell of 128 atoms whose images lie 12.5 Å apart. There, at one mean-value k-point, away from Γ, VASP relaxed 22 defect structures with PBEsol, and then, with r²SCAN, the best at each charge that the defect held. A relaxation stops, often at its first step in the second functional, once it is predicted to gain under 4 meV more in the first or 8 meV in the second, and that gain is counted. One that runs out of steps may have up to 50 meV left. The size correction (after Kumagai and Oba) uses a static permittivity of 9.5 to 15.0 by axis. Of three sites it is on the one that is lowest at a charge of +1, by 0.01 and 0.13 eV in PBEsol. Its other charges were started only there, and on another site its levels may differ.", "Aligned by the mean electrostatic potential, HSE06's valence-band top lies 0.54 eV below r²SCAN's, and its conduction-band bottom 0.36 eV above r²SCAN's, whose gap is 3.50 eV with the supercell's settings. Unless it is said below, a deep level stays put while those edges move, so its depth changes by that edge's shift.", "The level (+1/−1) takes more than one electron at once, but there the charge 0 lies 0.07 eV higher, so near that a negative U isn't shown.", "At a charge of +1, it has 3 Se at 2.42 to 2.94 Å and 2 O at 2.88 Å, where O had 3 Se at 1.84 to 3.02 Å and 2 O at 2.64 Å. At a charge of −1, it has 1 Se at 2.23 Å, where O had 2 Se at 1.84 Å (of which 1 Se is now 3.02 Å away), and lies 0.4 Å off the site, and one Se atom has moved 1.2 Å away from the defect's site. At a charge of −3, it has 2 Se at 2.26 to 2.70 Å, where O had 2 Se at 1.84 Å (of which 1 Se is now 3.21 Å away), and lies 0.9 Å off the site, and one Se atom has moved 1.1 Å away from the defect's site.", "By these energies the crystal can't form from O₂ at 1000 K and 1 bar (−1.10 eV for O), so the growth that needs the least of that gas is taken, whether or not it is the best.", "At a charge of −1 the defect can capture a hole from the valence-band top, which frees 2.42 eV. The atoms then move, by 4.2 amu^½ Å in mass-weighted distance, and give 0.96 eV to phonons, so the emission peaks at 1.46 eV. Of that relaxation, 0.25 eV is the correction for the cell's size, mostly for the ions' polarisation beyond it. The motion and its forces are only those within the cell. By the forces that set off that motion, the phonons' mean energy is 54 meV, and so the Huang–Rhys factor is 18. That makes the band 0.54 eV wide at half its height in the cold, and 0.61 eV at 300 K. The two states' parabolas cross 0.55 eV up, which is the classical barrier to capture without light. Any error in HSE06's gap passes into these energies. This capture is at the level (0/−1), 2.42 eV above the valence-band top and 1.99 eV below the conduction-band bottom. That isn't among the levels above, since the state at a charge of 0 misses being stable by 0.07 eV where it comes nearest. In that state, with one unpaired electron and 50% of the atoms' spin on one Se, it has 1 Se at 2.29 Å, where O had 2 Se at 1.84 Å (of which 1 Se is now 2.86 Å away), and lies 0.3 Å off the site, and one Se atom has moved 0.9 Å away from the defect's site. Stiff modes rule the phonons' mean energy, so the Huang–Rhys factor is a lower bound. In our tests in GaN, this method's emission peaks were 0.15 to 0.9 eV too low.", "At a charge of −3, but for the move of the conduction-band bottom to HSE06's, electrons are bound hardly more deeply than in the perfect crystal, if at all, and may lie on the host. So that charge isn't counted. Whether a charge more negative than −1 is stable isn't known, since that turns on an energy that this method can't give.", "These numbers aren't settled, and are only for information. With the Fermi level at the valence-band top, the formation energy came out at 8.79 eV at a charge of −2 and 12.13 eV at −3. Counted from the valence-band top, the runs put the level (−1/−3) at 3.48 eV.", "Only the nearest neighbours are listed, so longer bonds may be left out. HSE06 often makes so wide a gap too narrow, by a few tenths of an eV or, in the widest, by over 2 eV, so levels may lie further from one edge or both than is given, and one just inside the true gap may be missed. The edges' error also passes into the formation energies of charged states, and of those with a shallow or localised carrier."], "on_the_method": {"known_error": "Twenty donors' levels were 0.15 eV from measured ones on average, but the seven deeper than 0.1 eV were 0.4 off and the worst 1.4; formation energies were 0.5 eV off for Schottky and Frenkel pairs, nearly all in halides, and a like calculation of neutral oxygen vacancies was 0.8 eV off."}}, "run_times": {"this_property": ["Our DFT code, r²SCAN single point (32 atoms, 24 k-points): 18 s on 4 vCPUs (AMD EPYC).", "Our DFT code, HSE06 single point with band energies (32 atoms, 18 k-points, bands at 1 k-point): 2.3 min on 16 vCPUs (AMD EPYC).", "Our DFT code, r²SCAN single point with band energies (32 atoms, 75 k-points, bands at 4 k-points): 12 s on 16 vCPUs (AMD EPYC).", "Our DFT code, r²SCAN DFPT Γ-point phonons, permittivity and Born charges with their ground state (32 atoms, 24 k-points, further k-points of its own for the field's response): 1.7 min on 16 vCPUs (AMD EPYC).", "pydefect, finite-size charge corrections, 24 runs: 2 to 4 s each on 4 vCPUs, summing to 67 s.", "Its runs, timed or not, include those on the perfect crystal, and any on an element, but not those behind its hull of competing phases."]}}